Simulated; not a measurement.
{"formula": "K3Cu3Nb2S8", "space_group": "C2/c", "property": "band gap under pressure", "method": {"name": "r²SCAN+rVV10, from cells of slightly less and more volume with the shape and atoms relaxed, at 0 K", "program": "dft", "known_error": "In our tests of r²SCAN on nine mostly stiff crystals without moments, the gap's dE/d ln V was on average 1.0 eV from the measured one and its dE/dP 7 meV per GPa, though a soft crystal's error per GPa can be many times that."}, "notes": ["The remaining notes are on the crystal's structure and ground state.", "r²SCAN+rVV10 puts Cu's and Ag's filled d levels too high, so such a compound's gap is typically 0.6 to 1.1 eV too narrow, and can close."], "caution": "Some of these results are doubtful; see the notes after them.", "structure": {"cell": {"a": 23.25, "b": 5.508, "c": 14.229, "beta": 121.36}, "sites": [["K", "4a", 0, 0, 0], ["K", "8f", 0.1879, 0.4734, 0.0913], ["Cu", "4e", 0, 0.73, 0.25], ["Cu", "8f", 0.1232, 0.226, 0.2817], ["Nb", "8f", 0.1276, 0.2743, 0.7818], ["S", "8f", 0.0376, 0.4872, 0.1593], ["S", "8f", 0.0915, 0.0366, 0.8751], ["S", "8f", 0.1581, 0.0195, 0.6878], ["S", "8f", 0.2134, 0.4737, 0.3944]], "relaxed_in": "r²SCAN+rVV10", "starting_structure": "a calculated one from the Materials Project"}, "values": {"gap_slope_with_pressure_meV_per_GPa": -34.5, "gap_slope_with_log_volume_eV": 0.59, "least_direct_gap_slope_with_log_volume_eV": 0.2, "hydrostatic_bulk_modulus_GPa": 17.2}, "ground_state": {"method": "r²SCAN+rVV10", "program": "dft", "energy_above_hull_meV_per_atom": 0, "band_gap_eV": 2.06, "magnetic_order": "none"}, "notes_on_the_results": {"notes": ["With 2% less and more volume (steps of 0.02 in ln V), and the shape and atoms relaxed, the pressure changes by +0.37 and −0.32 GPa, which is a bulk modulus of 17.2 GPa. Each 1% of volume changes a by 0.40%, b by 0.11% and c by 0.19%, and the angles too.", "The r²SCAN+rVV10 gap changes by −15 meV when squeezed and by +9 meV when stretched, so dE/d ln V is 0.59 eV and dE/dP is −34.5 meV per GPa. The two sides differ, so that slope is rough.", "The least direct gap changes by −5 meV when squeezed and by +3 meV when stretched, so its dE/d ln V is 0.20 eV and its dE/dP is −11.5 meV per GPa.", "A slope of under 1 eV in the volume is within the method's error, so even its sign is unsure."]}, "run_times": {"this_property": ["r²SCAN+rVV10 relaxation in a fixed cell, 9 runs (32 atoms, 60 k-points): from 28 s (3 steps) to 2.4 min (5 steps) on 16 vCPUs, summing to 12 min.", "r²SCAN+rVV10 single point with band energies, 3 runs (32 atoms): from 9 s (16 k-points, bands at 15 k-points) to 26 s (16 k-points, bands at 14 k-points) on 16 vCPUs, summing to 58 s.", "Together these used 3.5 vCPU-hours."]}}